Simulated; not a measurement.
{"formula": "Ni3RuIr3", "space_group": "P6_3/m", "property": "relaxed structure and formation energy", "method": {"name": "r²SCAN", "program": "dft", "known_error": "On magnetic metals in our tests, it missed measured formation enthalpies by 0.08 eV per atom and volumes by 2% on average. Its competing phases and elements may have used any of our builds. Put on one zero, their energies agreed within 0.13 meV per atom in nine of ten, but about one magnetic run in fifty ended in another state."}, "notes": ["A learned potential took the relaxation's first steps, and DFT finished it. No distortion of lower symmetry was looked for, except any that an order of spins or orbitals brings, so the crystal may be unstable against one.", "The values with spin–orbit coupling rest on a further run, with no atom moved and the spins started along c. All the others leave it out.", "The hull is built from a list of measured and predicted phases of these elements, in the same method. Most of those were relaxed by a learned potential and then loosely by DFT, which in a few left the potential's cell as it was.", "In our tests the cohesive energies of 22 transition metals missed by 0.4 eV per atom on average, and a compound carries its elements' errors in proportion.", "The states at the Fermi level are averaged over about 0.1 eV.", "The formation energy is relative to ferromagnetic fcc Ni, hcp Ru and fcc Ir.", "Our list of phases has no other structure of this formula, so none was compared.", "r²SCAN can give a metal moments that are too large, or that the real one lacks, and can choose the wrong order."], "values": {"formation_energy_eV_per_atom": 0.043, "energy_above_hull_meV_per_atom": 70, "cohesive_energy_eV_per_atom": 5.9, "band_gap_eV": 0.0, "states_at_fermi_level_per_eV_per_atom": 1.18, "unenhanced_sommerfeld_coefficient_mJ_per_K2_per_mol_of_atoms": 2.79, "density_g_per_cm3": 15.98, "volume_Å3_per_atom": 12.68, "magnetic_order": "ferromagnetic", "kind_of_order_is_decided_in_this_method": true, "net_moment_μB_per_formula_unit": 2.14, "formation_energy_with_spin_orbit_eV_per_atom": 0.034, "band_gap_with_spin_orbit_eV": 0.0, "states_at_fermi_level_with_spin_orbit_per_eV_per_atom": 1.22, "dimensions_of_bonding": 3, "is_polar": false, "nearest_neighbours_Å": {"Ni–Ir": 2.53, "Ru–Ir": 2.61}, "neighbours": {"Ni": "5 Ir at 2.53 to 2.72 Å, 6 Ni (2 at 2.53 and 4 at 2.58 Å) and 1 Ru at 2.69 Å [anticuboctahedron]", "Ru": "9 Ir (3 at 2.61 and 6 at 2.64 Å) and 3 Ni at 2.69 Å [anticuboctahedron]", "Ir": "5 Ni at 2.53 to 2.72 Å, 3 Ru (1 at 2.61 and 2 at 2.64 Å) and 4 Ir (2 at 2.64 and 2 at 2.73 Å) [anticuboctahedron]"}, "lowest_mixture_of_other_formulas": [{"formula": "NiIr", "space_group": "I4_1/amd", "share_of_atoms": 0.714, "formation_energy_eV_per_atom": -0.021, "structure_is_from": "Alexandria"}, {"formula": "Ru2Ir", "space_group": "Cmcm", "share_of_atoms": 0.214, "formation_energy_eV_per_atom": -0.057, "structure_is_from": "Alexandria"}, {"formula": "Ni", "share_of_atoms": 0.071}], "energy_above_that_mixture_meV_per_atom": 70}, "structure": {"cell": {"a": 6.949, "c": 4.244}, "sites": [["Ni", "6h", 0.0409, 0.2281, 0.25], ["Ru", "2c", "1/3", "2/3", 0.25], ["Ir", "6h", 0.4622, 0.3724, 0.25]], "relaxed_in": "r²SCAN", "before_relaxation": {"source": "a calculated one from the Alexandria database", "space_group": "P6_3/m", "cell": {"a": 7.005, "c": 4.289}, "sites": [["Ni", "6h", 0.0412, 0.229, 0.25], ["Ru", "2c", "1/3", "2/3", 0.25], ["Ir", "6h", 0.4626, 0.3732, 0.25]]}}, "run_times": {"relaxation_and_ground_state": ["The learned potential PET-OMat, first guess at the structure, which DFT may not use (14 atoms): 11 s on 4 vCPUs (AMD EPYC).", "r²SCAN single point, 2 runs (14 atoms): 22 s (324 k-points, light settings) and 33 s (96 k-points, spin-polarised) on 4 vCPUs (Intel Xeon).", "r²SCAN single point, 10 runs (spin-polarised): from 10 s (14 atoms, 324 k-points, light settings) to 1.8 min (28 atoms, 288 k-points) on 16 vCPUs (Intel Xeon), summing to 8.0 min.", "r²SCAN relaxation, 2 runs (spin-polarised, 5 steps): 28 s (14 atoms, 243 k-points) and 1.9 min (28 atoms, 135 k-points) on 16 vCPUs (Intel Xeon).", "r²SCAN single point, 3 runs (spin-polarised, light settings): from 3.3 min to 15 min (both of those: 14 atoms, 324 k-points) on 16 vCPUs (Intel Xeon), summing to 27 min.", "r²SCAN single point with band energies (14 atoms, 576 k-points, bands at 174 k-points, spin-polarised): 48 s on 16 vCPUs (Intel Xeon).", "r²SCAN single point with density of states (14 atoms, 175 k-points, 1,400-point k-mesh for the density of states, spin-polarised): 38 s on 16 vCPUs (Intel Xeon).", "r²SCAN+SOC single point with density of states (14 atoms, 175 k-points, 1,400-point k-mesh for the density of states): 2.7 min on 16 vCPUs (Intel Xeon).", "Together these used 11 vCPU-hours."]}}